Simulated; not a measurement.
{"formula": "NbNi4Al5", "space_group": "P4/mmm", "property": "optical response and colour of a metal", "method": {"name": "r²SCAN", "program": "dft", "known_error": "In our tests on 21 metals, its reflectance near 633 nm missed the measured one by 4 percentage points in the median, but by 19 to 28 in copper, TiN and AuAl₂, and in an earlier test by 38 in VN."}, "notes": ["The spectrum is that of independent particles, without local fields or spin–orbit coupling. The free electrons' damping isn't calculated, but taken as 0.1 eV. The transitions between bands are smeared by 0.1 eV, and their lifetimes, which would smooth peaks and dips, are left out.", "A reflectance is a flat surface's at normal incidence, and the colour is that of its mirror reflection in daylight. They and ε are means over polarisations. The film is free-standing and has that mean ε, and the sunlight is AM1.5G. The sphere is far smaller than the wavelength, and a value for a range is a mean over photon energy.", "The lowest plasmon is taken as the first energy at which ε₁ rises through zero with an ε₂ under 2, or under 5 if that zero is sharp. The strongest peak of energy loss can lie far higher. Over 8 eV ε₁ often grazes zero, so the plasmon can be many eV wide, and another zero could have counted. Its energy hasn't been tested against measurement."], "values": {"unscreened_plasma_energy_of_free_electrons_eV": 4.88, "least_unscreened_plasma_energy_over_polarisations_eV": 4.07, "polarisation_of_plasmon_and_onset": "across c", "lowest_plasmon_eV": 18.36, "interband_onset_eV": null, "reflectance_percent": {"450 nm": 48, "550 nm": 49, "633 nm": 55, "650 nm": 56}, "permittivity_at_633_nm": {"ε1": -3.5, "ε2": 16}, "interband_ε2": {"0.5 eV": 75, "0.75 eV": 33, "1 eV": 24, "1.25 eV": 18, "1.5 eV": 19, "2 eV": 15, "3 eV": 12, "5 eV": 9.8}, "plasmonic_quality_−ε1/ε2_at_633_nm": 0.22, "colour_CIELAB": {"L*": 76, "a*": 4, "b*": 3, "C*": 5}, "sunlight_absorbed_by_an_opaque_piece_percent": 40, "daylight_through_a_10_nm_film_percent": 31, "width_of_hyperbolic_range_eV": 0.0, "absorption_of_a_small_sphere_in_water_um2_per_um3": {"400 to 700 nm": 18, "700 to 1350 nm": 6.4}, "mean_interband_ε2_from_800_to_2500_nm": 29}, "structure": {"cell": {"a": 2.864, "c": 15.481}, "sites": [["Nb", "1a", 0, 0, 0], ["Ni", "2g", 0, 0, 0.2223], ["Ni", "2g", 0, 0, 0.4079], ["Al", "1d", 0.5, 0.5, 0.5], ["Al", "2h", 0.5, 0.5, 0.1313], ["Al", "2h", 0.5, 0.5, 0.3149]], "relaxed_in": "r²SCAN", "starting_structure": "a calculated one from the Alexandria database"}, "ground_state": {"method": "r²SCAN", "program": "dft", "energy_above_hull_meV_per_atom": 25, "magnetic_order": "none"}, "notes_on_the_results": {"notes": ["The free electrons' plasma energy is 4.88 eV (5.2 across c and 4.1 along c). The plasmon is given for light polarised across c, where the crystal conducts best. That polarisation's ε₁ first rises through zero at 2.59 eV, but with an ε₂ of 13 that is too damped to count as a plasmon. The lowest zero that is sharp, or has little loss, is the plasmon at 18.36 eV.", "Up to 8 eV, the mean ε₂ of the transitions between bands has a local peak of 13 at 4.6 eV. For light polarised across c, the ε₂ of the transitions between bands is already over 1 at 0.3 eV, the lowest energy that is looked at, so no onset is given. A clear window, in which it stays under 1 just above the plasmon, is looked for only where the plasmon lies under 5 eV.", "At 633 nm, depending on the polarisation, it reflects 56% across c and 53% along c, a contrast of 4 points by the unrounded values.", "Between 0.5 and 5 eV, a small sphere of it in water absorbs with its most prominent peak at 3.88 eV, where its cross-section for each volume is 40 μm² per μm³ and ε is 0.73 + 8.0i for the polarisation that absorbs most. By 5 eV that cross-section has risen further, to 48. The sphere's plasmon needs ε₁ near −3.5 and a small ε₂.", "From 4.59 eV to 5.20 eV, ε₁ is negative for one polarisation and positive for another, and that is the widest of several such stretches. But to count as hyperbolic it has to be larger in size than ε₂ in both, and no such range is 0.05 eV wide. Within that stretch it comes nearest at 4.72 eV, where ε is −2.2 + 11i across c and 3.5 + 10i along c."]}, "run_times": {"this_property": ["r²SCAN single point with independent-particle optics (10 atoms, 484 k-points, 242-point k-mesh for the optics, 118 bands, k·p interpolation between the k-points): 96 s on 4 vCPUs (AMD EPYC)."]}}